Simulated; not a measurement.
{"formula": "PbGa2Br4", "space_group": "Cmmm", "property": "refractive index and optical absorption", "method": {"name": "r²SCAN+rVV10 by independent particles, moved to HSE06's gap, without excitons, local fields, phonons or spin–orbit coupling", "program": "dft", "known_error": "In our tests on 54 crystals with direct gaps over 1.2 eV, it missed the refractive index measured below the gap by 3% on average, while Abbe numbers were about a quarter too high, and absorption near the edge was often only half the measured."}, "notes": ["If p, d or f levels of Pb form a band edge, spin–orbit coupling mixes them, which can shrink the spread between polarisations.", "The onsets share the error of HSE06's gap. In our tests on ten halides of Tl or Pb, HSE06 without spin–orbit coupling missed the measured gap by 0.3 eV on average, either way.", "In our tests on five halides of Tl or Pb, HSE06's gap with the coupling was 0.4 to 1.0 eV narrower than the measured one.", "The remaining notes are on the crystal's structure and ground state.", "Without spin–orbit coupling, the gap in r²SCAN+rVV10 of a compound of Pb, Bi or Po can be far wider than the real one, as it is in PbTe and Bi₂Te₃.", "With spin–orbit coupling a gap in r²SCAN+rVV10 is usually too narrow, so it needn't be nearer the real one than the gap without."], "caution": "Some of these results are doubtful; see the notes after them.", "values": {"refractive_index_at_long_wavelengths": 2.34, "electronic_permittivity": 5.49, "refractive_index_at_589_nm": 2.59, "refractive_index_at_589_nm_by_polarisation": {"along a": 2.56, "along b": 2.59, "along c": 2.62}, "birefringence_at_long_wavelengths": 0.047, "birefringence_at_589_nm": 0.065, "abbe_number": null, "onset_of_direct_absorption_at_1_per_μm_eV": 2.0, "onset_above_band_gap_eV": 0.17, "onset_of_direct_absorption_at_10_per_μm_eV": 3.24, "direct_absorption_at_589_nm_per_μm": 1.5, "efficiency_of_an_ideal_solar_cell_0.5_μm_thick_by_direct_absorption_percent": 20.0}, "structure": {"cell": {"a": 8.578, "b": 12.343, "c": 4.413}, "sites": [["Pb", "2a", 0, 0, 0], ["Ga", "4f", 0.25, 0.25, 0.5], ["Br", "4h", 0.2458, 0, 0.5], ["Br", "4i", 0, 0.2467, 0]], "relaxed_in": "r²SCAN+rVV10", "starting_structure": "a calculated one, made by putting other elements into a structure from the Materials Project or the Crystallography Open Database and relaxing it with the learned potential PET-OMat"}, "ground_state": {"method": "r²SCAN+rVV10", "program": "dft", "energy_above_hull_meV_per_atom": 124, "magnetic_order": "none"}, "notes_on_the_results": {"notes": ["Every transition is moved up by 0.39 eV, which makes the least direct gap 1.89 eV, as in HSE06. The band gap in HSE06 is 1.82 eV, and without phonons nothing is absorbed between the two.", "The transition across r²SCAN+rVV10's least direct gap, at Γ, is allowed: its Kane energy 2|p|²/m is 1.18 eV, as a mean over polarisations (3.6 along a, 0.00 along b and 0.00 along c).", "Some polarisation reaches 1 per μm at 1.94 eV, and at 2.13 eV all of them do, a spread of 0.19 eV. By axis, it is first reached at 1.94 eV along a, 2.13 eV along b and 1.99 eV along c.", "Up to 9 eV, the mean ε₂, smoothed by 0.1 eV, has a peak of 10 at 5.4 eV.", "Light of 589 nm lies above the direct gap, so the index there is the real part of a complex one, which we haven't tested and which can change fast with the wavelength. The mean index rises by 0.1039 from 656 to 486 nm, for an Abbe number of 15.3, which doesn't count, since the crystal absorbs at or near those wavelengths.", "Sunlight (AM1.5G) offers 19.0 mA/cm² above the band gap of 1.82 eV, of which a film 500 nm thick on a mirror, with no reflection at its front, absorbs 14.3 by direct transitions. With only the radiative loss of a perfect absorber with that gap, a film's efficiency would be 20.0%.", "Spin–orbit coupling, which is left out, narrows the least direct gap by 0.36 eV, and may move the onsets by as much. The absorption at 589 nm could then be much stronger. A solar cell's efficiency could be far from this one."]}, "run_times": {"this_property": ["HSE06 single point with band energies (7 atoms, 90 k-points, bands at 2 k-points): 24 s on 16 vCPUs (Intel Xeon 6975P-C).", "r²SCAN+rVV10 single point with independent-particle optics (7 atoms, 80 k-points, 20-point k-mesh for the optics, 75 bands, k·p interpolation between the k-points): 35 s on 4 vCPUs (Intel Xeon).", "r²SCAN+rVV10 single point with independent-particle optics (7 atoms, 80 k-points, 1 k-point for the optics, 15 empty bands): 20 s on 4 vCPUs (Intel Xeon).", "Together these used 10 vCPU-minutes."]}}